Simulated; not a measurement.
{"formula": "ZrO2", "space_group": "P4_2/nmc", "property": "a dopant's or impurity's charge states, levels and formation energy", "of": {"defect": "interstitial K"}, "series": ["Guests between the atoms in ZrO2 (P4_2/nmc)", "K between the atoms in different crystals"], "results": {"r²SCAN": {"method": {"name": "r²SCAN supercell at one k-point, searched from several starting structures in PBEsol, with more supplied afterwards, corrected for its size, and set against HSE06's band edges, with the energies of the states that are stable or nearly so from a larger supercell of 144 atoms", "program": "VASP 6.6.1 for the supercells and the alignment of the band edges, and our DFT code for the host's permittivities, gap in HSE06 and competing phases, with our own scripts for the search, the relaxations and the size correction", "known_error": "As it's run here, against 10 measured levels of interstitials (all in Si or Ge), this method was 0.08 eV off on average, or 7% of the gap (18% at worst), where guessing mid-gap is 27% off. Any that it didn't find in the gap (2) count as at its edge. That passed our mark. The tests of the method as it's run here weren't blind: the calculation, and our rules for which values count, were refined after results on those cases had been seen, though nothing was fitted to them. Formation energies were checked only for 8 interstitial 3d metals in Si, and were 0.43 eV (16%) from measured ones on average, and mostly too low.", "formation_energies": "They are VASP's, all lowered by 0.04 eV, which is our DFT code's difference from it on single points at a charge of +1, each with its own elements. That is because VASP's PAW files here are lighter."}, "values": {"host_band_gap_in_HSE06_eV": 5.71, "stable_charges": null, "transition_levels": [{"charges": "+1/-1", "above_valence_band_eV": null, "below_conduction_band_eV": null}], "formation_energy_with_fermi_level_at_valence_band_top_eV": {"+1": 1.75, "0": 6.61, "-1": null}, "formation_energy_with_fermi_level_in_mid_gap_eV": 4.61, "growth_for_these_energies": {"favours_the_defect": "most", "chemical_potentials_from_elements_at_0_K_eV": {"K": -0.15}, "in_equilibrium_with": ["solid ZrO (structure by analogy)", "solid K₄Zr₅O₁₂ from the Materials Project"]}}, "bader_charges": {"method": "Bader's partition of r²SCAN's density in our DFT code, on VASP's structures and spins, in units of e. They are usually much smaller than formal charges.", "by_the_cell's_charge": {"+1": {"guest": 0.69, "nearest_neighbours": [{"element": "Zr", "count": 4, "mean_charge": 2.67, "in_the_perfect_crystal": 2.7}, {"element": "O", "count": 8, "mean_charge": -1.35, "in_the_perfect_crystal": -1.35}]}, "−2": {"guest": 0.76, "nearest_neighbours": [{"element": "Zr", "count": 1, "mean_charge": 1.69, "in_the_perfect_crystal": 2.7}, {"element": "O", "count": 8, "mean_charge": -1.36, "in_the_perfect_crystal": -1.35}]}, "−3": {"guest": 0.75, "nearest_neighbours": [{"element": "Zr", "count": 1, "mean_charge": 1.48, "in_the_perfect_crystal": 2.7}, {"element": "O", "count": 8, "mean_charge": -1.36, "in_the_perfect_crystal": -1.35}]}}}, "second_code": {"method": "Our DFT code repeated the stable states in r²SCAN as single points on VASP's structures and spins, with its own PAW files and its own energies of the elements. It then searched each for a lower electronic state, with the spin free and the atoms held. The structures, the band edges, any change in a larger supercell and any hydrogen-like estimate are taken from the first calculation, so those aren't checked.", "formation_energy_from_the_elements_in_mid_gap": {"VASP_eV": 4.5, "dft_eV": 4.46, "difference_as_percent": -1.0}, "search_by_charge": {"+1": "It found no state more than 0.05 eV lower.", "−2": "It found no state more than 0.05 eV lower.", "−3": "It found no state more than 0.05 eV lower."}}}, "HSE06": {"method": {"name": "HSE06 supercell at one k-point, with the atoms relaxed from where r²SCAN left them after a search in PBEsol, and from the structures that were supplied afterwards, and corrected for its size, with r²SCAN's changes of energy in a larger supercell of 144 atoms", "program": "Our DFT code, after the semilocal runs in VASP 6.6.1, with our own scripts for the search, the relaxations and the size correction", "known_error": "As it's run here, against 9 measured levels of interstitials (all in Si or Ge), this method was 0.13 eV off on average, or 12% of the gap (28% at worst), where guessing mid-gap is 26% off. Any that it didn't find in the gap (2) count as at its edge. That missed our pass mark, since it lacked over a fifth of the levels. It gave no value for 1 more. The tests of the method as it's run here weren't blind: the calculation, and our rules for which values count, were refined after results on those cases had been seen, though nothing was fitted to them."}, "values": {"host_band_gap_eV": 5.71, "stable_charges": null, "transition_levels": null}}, "DD-RSH-CAM": {"method": {"name": "DD-RSH-CAM supercell at one k-point, with the atoms relaxed from where r²SCAN left them after a search in PBEsol, and from the structures that were supplied afterwards, and corrected for its size, with r²SCAN's changes of energy in a larger supercell of 144 atoms", "program": "Our DFT code, after the semilocal runs in VASP 6.6.1, with our own scripts for the search, the relaxations and the size correction", "known_error": "As it's run here, against 9 measured levels of interstitials (all in Si or Ge), this method was 0.23 eV off on average, or 20% of the gap (54% at worst), and mostly too high, where guessing mid-gap is 26% off. Any that it didn't find in the gap (2) count as at its edge. That missed our pass mark, since it lacked over a fifth of the levels. It gave no value for 1 more. The tests of the method as it's run here weren't blind: the calculation, and our rules for which values count, were refined after results on those cases had been seen, though nothing was fitted to them."}, "values": {"host_band_gap_eV": 6.64, "stable_charges": null, "transition_levels": null}}}, "agreement": "No functional gave this defect settled charges or levels, so there are none to compare.", "formation_energy_from_the_elements_in_mid_gap": {"about": "The guest comes from its element at 0 K, and any atom that it replaces returns to its own, so no compound limits their chemical potentials. The Fermi level is in the middle of HSE06's gap, and each method has its own lowest charge there. The elements have r²SCAN's structures and magnetic orders in each method, but for weak moments and moves worth under 0.05 eV, and any change that r²SCAN found in a larger supercell is added in each. Unless it's noted otherwise, the r²SCAN and rev-vdW-DF2 values are VASP's, shifted by our DFT code's difference from it on single points in r²SCAN. The HSE06 value comes from the same code and supercells as its levels, with no dispersion forces. The rev-vdW-DF2 value comes from single points in VASP on r²SCAN's structures and spins, at each charge within 0.5 eV of the lowest in r²SCAN. HSE06's and rev-vdW-DF2's formation energies haven't been checked against measurements.", "r²SCAN": {"program": "VASP, shifted towards our DFT code", "charge": 1, "energy_eV": 4.46}, "HSE06": {"no_value": "It isn't settled in this method."}, "rev-vdW-DF2": {"program": "VASP, shifted towards our DFT code", "charge": 1, "energy_eV": 4.38}, "agreement": {"on_the_sign": "they agree", "spread_eV": 0.08, "spread_as_percent_of_the_mean_size": 2}}, "explaining_quantities": {"about": "These are for the first supercell, and the charges that came out stable, except those whose energy is only an estimate. Each functional relaxes from the last one's structure, and stops once it's predicted to gain under 8 meV more (16 in r²SCAN, after its first step), so distances may be a few hundredths of an Å off its own minimum, or still the last one's. One k-point can split bonds that should be equal, by as much as 6% for a soft centre in a narrow gap, and so a splitting of that size doesn't show a real distortion. A guest's move off its site may be false too. Orbitals are Kohn–Sham ones at the supercell's one k-point, which misses the band edges, and count from that functional's own valence-band top with no correction for the cell's charge, so they aren't transition levels. The nearest atoms needn't all be bonded.", "host_band_edges_on_r²SCAN's_structure_with_the_mean_potentials_aligned": {"r²SCAN": {"valence_band_top_eV": 0.0, "conduction_band_bottom_eV": 4.59}, "HSE06": {"valence_band_top_eV": -0.72, "conduction_band_bottom_eV": 4.99}}, "host_static_permittivity_in_r²SCAN_principal_values": [18.0, 76.2, 76.2], "r²SCAN": {"moments_and_shares": "within VASP's atomic spheres", "by_charge": {"+1": {"is_settled": false, "no_atom_moved_in_this_functional": true, "nearest_atoms_Å": {"O": [2.31, 2.31, 2.32, 2.32, 2.41, 2.41, 2.41, 2.41], "Zr": [2.76, 2.77, 2.77, 2.78]}, "largest_move_of_a_host_atom_Å": 0.39, "the_cell's_moment_μB": 0, "highest_filled_orbital": {"eV": -0.07, "percent_on_the_guest": 2}, "lowest_empty_orbital": {"eV": 4.15, "percent_on_the_guest": 14}}, "-2": {"is_settled": false, "nearest_atoms_Å": {"O": [2.36, 2.36, 2.41, 2.41, 2.43, 2.43, 2.7, 2.7], "Zr": [2.81]}, "largest_move_of_a_host_atom_Å": 2.57, "the_cell's_moment_μB": 1, "moment_on_the_guest_μB": 0.02, "highest_filled_orbital": {"eV": 3.08, "percent_on_the_guest": 2}, "lowest_empty_orbital": {"eV": 4.0, "percent_on_the_guest": 3}}, "-3": {"is_settled": false, "nearest_atoms_Å": {"O": [2.37, 2.37, 2.41, 2.41, 2.44, 2.43, 2.66, 2.66], "Zr": [2.84]}, "largest_move_of_a_host_atom_Å": 2.62, "the_cell's_moment_μB": 0, "highest_filled_orbital": {"eV": 3.5, "percent_on_the_guest": 2}, "lowest_empty_orbital": {"eV": 4.82, "percent_on_the_guest": 0}}}}, "HSE06": {"moments_and_shares": "Hirshfeld's and Voronoi's, in our DFT code", "by_charge": {"+1": {"is_settled": false, "nearest_atoms_Å": {"O": [2.32, 2.33, 2.33, 2.33, 2.41, 2.41, 2.42, 2.42], "Zr": [2.77, 2.77, 2.78, 2.78]}, "largest_move_of_a_host_atom_Å": 0.4, "the_cell's_moment_μB": 0, "highest_filled_orbital": {"eV": -0.09, "percent_on_the_guest": 1}, "lowest_empty_orbital": {"eV": 5.29, "percent_on_the_guest": 10}}, "-2": {"is_settled": false, "nearest_atoms_Å": {"O": [2.38, 2.38, 2.42, 2.42, 2.44, 2.44, 2.72, 2.72], "Zr": [2.83]}, "largest_move_of_a_host_atom_Å": 2.58, "the_cell's_moment_μB": 1, "moment_on_the_guest_μB": 0.02, "highest_filled_orbital": {"eV": 3.56, "percent_on_the_guest": 2}, "lowest_empty_orbital": {"eV": 5.12, "percent_on_the_guest": 2}}, "-3": {"is_settled": false, "nearest_atoms_Å": {"O": [2.38, 2.38, 2.42, 2.42, 2.45, 2.45, 2.68, 2.68], "Zr": [2.83]}, "largest_move_of_a_host_atom_Å": 2.62, "the_cell's_moment_μB": 0, "highest_filled_orbital": {"eV": 4.04, "percent_on_the_guest": 2}, "lowest_empty_orbital": {"eV": 5.93, "percent_on_the_guest": 0}}}}, "DD-RSH-CAM": {"moments_and_shares": "Hirshfeld's and Voronoi's, in our DFT code", "by_charge": {"+1": {"is_settled": false, "nearest_atoms_Å": {"O": [2.32, 2.33, 2.33, 2.33, 2.42, 2.42, 2.43, 2.43], "Zr": [2.78, 2.78, 2.78, 2.79]}, "largest_move_of_a_host_atom_Å": 0.4, "the_cell's_moment_μB": 0, "highest_filled_orbital": {"eV": -0.1, "percent_on_the_guest": 1}, "lowest_empty_orbital": {"eV": 6.2, "percent_on_the_guest": 9}}, "-2": {"is_settled": false, "nearest_atoms_Å": {"O": [2.38, 2.38, 2.42, 2.42, 2.44, 2.44, 2.73, 2.73], "Zr": [2.83]}, "largest_move_of_a_host_atom_Å": 2.58, "the_cell's_moment_μB": 1, "moment_on_the_guest_μB": 0.02, "highest_filled_orbital": {"eV": 3.87, "percent_on_the_guest": 2}, "lowest_empty_orbital": {"eV": 6.02, "percent_on_the_guest": 2}}, "-3": {"is_settled": false, "nearest_atoms_Å": {"O": [2.38, 2.38, 2.42, 2.42, 2.44, 2.44, 2.68, 2.69], "Zr": [2.84]}, "largest_move_of_a_host_atom_Å": 2.63, "the_cell's_moment_μB": 0, "highest_filled_orbital": {"eV": 4.39, "percent_on_the_guest": 2}, "lowest_empty_orbital": {"eV": 6.83, "percent_on_the_guest": 0}}}}}, "structure": {"host": {"relaxed_in": "r²SCAN", "relaxed_by": "our DFT code", "origin_choice": 2, "cell": {"a": 3.601, "c": 5.227}, "sites": [["Zr", "2a", 0.75, 0.25, 0.75], ["O", "4d", 0.25, 0.25, 0.0532]], "starting_structure": "a calculated one from the Materials Project"}, "defect_in_r²SCAN": {"supercell_vectors_Å": [[3.601, 7.202, -5.227], [3.601, 7.202, 5.227], [7.202, -3.601, -5.227]], "the_16_nearest_atoms_from_the_guest_by_charge_Å": {"+1, not settled": [["O", 0.03, 2.12, 0.91], ["O", -2.14, 0.02, -0.88], ["O", 0.01, -2.14, 0.89], ["O", 2.13, 0.0, -0.92], ["O", 0.05, -1.71, -1.69], ["O", -1.71, -0.06, 1.7], ["O", 1.74, 0.0, 1.67], ["O", -0.02, 1.73, -1.68], ["Zr", -1.96, -1.94, -0.01], ["Zr", -1.92, 1.99, 0.02], ["Zr", 1.96, -1.96, 0.03], ["Zr", 1.98, 1.95, -0.03], ["Zr", 0.02, 0.01, 2.89], ["Zr", 0.04, 0.01, -2.89], ["O", -1.83, -0.04, -3.63], ["O", 0.07, -1.85, 3.64]], "-2, not settled": [["O", -0.02, 2.12, 1.05], ["O", 0.02, -2.12, 1.05], ["O", -1.97, 0.02, 1.39], ["O", 1.97, -0.02, 1.39], ["O", 1.9, 0.0, -1.51], ["O", -1.9, 0.0, -1.51], ["O", 0.01, 1.97, -1.85], ["O", -0.01, -1.97, -1.85], ["Zr", 0.0, 0.0, -2.81], ["Zr", 1.78, 1.78, 2.36], ["Zr", -1.78, -1.78, 2.36], ["Zr", -1.78, 1.85, 2.36], ["Zr", 1.78, -1.86, 2.36], ["Zr", -3.52, 0.0, -0.28], ["Zr", 3.52, 0.0, -0.28], ["Zr", 0.03, 3.55, -0.37]], "-3, not settled": [["O", 0.03, -2.11, 1.08], ["O", -0.03, 2.11, 1.08], ["O", -1.96, 0.01, 1.4], ["O", 1.96, -0.01, 1.4], ["O", -1.91, 0.0, -1.51], ["O", 1.91, 0.0, -1.51], ["O", 0.01, 1.97, -1.78], ["O", -0.01, -1.97, -1.78], ["Zr", 0.0, 0.0, -2.84], ["Zr", -1.76, -1.78, 2.39], ["Zr", 1.76, 1.78, 2.39], ["Zr", -1.78, 1.84, 2.39], ["Zr", 1.78, -1.84, 2.39], ["Zr", -3.52, -0.01, -0.27], ["Zr", 3.52, 0.01, -0.27], ["Zr", 0.04, 3.54, -0.34]]}}}, "notes": {"on all the methods": ["Charges from +1 to −3 were calculated, in a supercell of 60 atoms whose images lie 9.6 Å apart. There, at one mean-value k-point, away from Γ, VASP relaxed 19 defect structures with PBEsol, and then, with r²SCAN, the best at each charge that the defect held. A relaxation stops, often at its first step in the second functional, once it is predicted to gain under 4 meV more in the first or 8 meV in the second (16 after its first step), and that gain is counted. One that runs out of steps may have up to 50 meV left. The size correction (after Kumagai and Oba) uses a static permittivity of 18 to 76 by axis. Of the structures in PBEsol, 12 began from random places, at charges of +1, 0 and −1. Where PBEsol left other forms near the best there, the lowest few were relaxed in r²SCAN too. That stage found no clearly lower state that is counted. After all that, three more structures were supplied, since other runs of ours suggested a lower state or a further stable charge. At −1, −2 and −3 there were three that we had reached by relaxations, at this charge or others, from a starting structure with the guest in a host atom's place and that atom beside it. Each was relaxed in r²SCAN in the first supercell and, if it was sound there, in the larger one, which decides. That lowered r²SCAN's own state by 0.63 eV at −1. At −2 and −3 it gave the only state that the defect holds by itself in r²SCAN. This study's search in PBEsol hadn't reached −2 and −3. Each form that we had reached so was also tried in PBEsol at any nearby charge where it seemed promising, and only the best were supplied.", "But for what was supplied, only its likeliest places and some random ones were calculated, so a lower one may have been missed.", "A guest that takes a host atom's site, and leaves that atom between the others, can count as this defect too, but the search often misses such forms. The values aren't compared with those of the two as separate defects, which may cost less.", "At a charge of −2 and −3 it has in effect taken one Zr's site in the first supercell, so the atom without a site is the host's.", "Only the nearest neighbours are listed, so longer bonds may be left out.", "Every value leaves out spin–orbit coupling, which in r²SCAN hardly changes the host's gap.", "The host was relaxed with its symmetry kept. On a coarser k-mesh that both codes took, VASP's gap with the supercell's PAW files differs from our DFT code's in HSE06 by +0.002 eV (+0.0%), and in DD-RSH-CAM by +0.007 eV (+0.1%).", "DD-RSH-CAM's share of exact exchange comes from the electronic permittivity in r²SCAN, and wasn't made self-consistent. Fitted to the screening in the random-phase approximation on r²SCAN's bands, its inverse range is 1.49 Å⁻¹.", "The search can still miss a lower structure. In 91 settled defects of a random sample, twelve further random starting structures at each charge that they held lowered the least energy at some Fermi level by over 0.1 eV in 11, in r²SCAN's first supercell. The median of those falls was 0.4 eV (17% of the gap), and the largest 1.9 eV. Counting unstable charges too, 27 of 424 states fell by over 0.1 eV. This record's values include no such further random structures.", "To scale any error here, 0.1 eV is 1.8% of this crystal's gap in HSE06. The tests and other runs of ours that the methods' notes cite mostly used earlier builds of the programs."], "on r²SCAN": ["Aligned by the mean electrostatic potential, HSE06's valence-band top lies 0.72 eV below r²SCAN's, and its conduction-band bottom 0.40 eV above r²SCAN's, whose gap is 4.59 eV with the supercell's settings. Unless it is said below, a deep level stays put while those edges move, so its depth changes by that edge's shift.", "With r²SCAN, VASP also relaxed the states that are stable or nearly so in a larger supercell, of 144 atoms whose images lie 12.7 Å apart, and corrected them likewise. That changed their energies by +0.01 eV at +1, +0.12 eV at 0, +0.15 eV at −1, +0.13 eV at −2 and +0.16 eV at −3. The results include those changes, while the structures and the relaxation that follows a capture are the first cell's. Any other charge takes the change of the nearest one that was repeated. Counting from the valence-band top, the first cell alone gave (+1/−2) at 4.54 eV; (−2/−3) at 4.61 eV. Not all of that is settled.", "At a charge of +1, it has 8 O at 2.31 to 2.41 Å and 4 Zr at 2.77 Å. At a charge of −2, with one unpaired electron and 71% of the atoms' spin on two Zr, it has 8 O at 2.36 to 2.70 Å and 1 Zr at 2.81 Å, and one Zr atom has moved 2.6 Å away from it. At a charge of −3, it has 8 O at 2.37 to 2.66 Å and 1 Zr at 2.84 Å, and one Zr atom has moved 2.6 Å away from it.", "From its element at 0 K, whatever else that would form, it costs 0.15 eV less.", "The following capture's numbers are only for information, and aren't settled, since the energy of one of its two charges isn't. At a charge of −2 the defect can capture a hole from the valence-band top, which frees 4.19 eV. The atoms then move, by 1.8 amu^½ Å in mass-weighted distance, and give 0.61 eV to phonons, so the emission peaks at 3.58 eV. Of that relaxation, 0.22 eV is the correction for the cell's size, mostly for the ions' polarisation beyond it. The motion and its forces are only those within the cell. By the forces that set off that motion, the phonons' mean energy is 62 meV, and so the Huang–Rhys factor is 9.9. That makes the band 0.46 eV wide at half its height in the cold, and 0.50 eV at 300 K. The two states' parabolas cross 5.2 eV up, which is the classical barrier to capture without light. Any error in HSE06's gap passes into these energies. This capture is at the level (−1/−2), 4.19 eV above the valence-band top and 1.52 eV below the conduction-band bottom. That isn't among the levels above, since the state at a charge of −1 misses being stable by 0.39 eV where it comes nearest. In that state, it has 8 O at 2.36 to 2.76 Å and 1 Zr at 2.80 Å, and one Zr atom has moved 2.5 Å away from it.", "At a charge of −2 or −3 the defect has more electrons than its kind usually holds. The extra electrons may be trapped on the host's atoms beside it, and no run shows whether they would be lower if trapped far away. The study stops at a charge of −3, though the defect may have room for more electrons. So a level may be missing, and the formation energy too high where the Fermi level is high.", "The closed shell at a charge of −1 came out unstable beside a stable open one, from whose structure it may not have been started. So a lower form or spin of it may have been missed, and its energy and levels aren't settled. A charge more negative than 0 would be unusual for this defect, and isn't counted. Whether a charge more negative than −1 is stable isn't known, since that turns on an energy that this method can't give.", "These numbers aren't settled, and are only for information. The charges that came out stable are +1, −2 and −3. With the Fermi level at the valence-band top, the formation energy came out at 11.31 eV at a charge of −1, 15.50 eV at −2 and 20.14 eV at −3. Counted from the valence-band top, the runs put the level (+1/−2) at 4.58 eV and the level (−2/−3) at 4.64 eV.", "O₂ is taken as no richer than at 1000 K and 1 bar, and all else is at 0 K.", "HSE06 often makes so wide a gap too narrow, by a few tenths of an eV or, in the widest, by over 2 eV, so levels may lie further from one edge or both than is given, and one just inside the true gap may be missed. The edges' error also passes into the formation energies of charged states, and of those with a shallow or localised carrier.", "The chemical potentials rest on energies at 0 K in r²SCAN, by our DFT code, of the elements, the host and any competing phases, each relaxed within its symmetry and searched for lower magnetic states in small cells. Those phases were picked from lists of known and predicted crystals by earlier calculations and learned potentials' estimates, so one may have been missed. Unmeasured cells that seem to be only the host with a little of the guest weren't counted.", "Between the charges +1 and −2 this K's Bader charge changes by only 0.07 e, so the carriers that make that difference probably lie mostly on the host's atoms.", "Between the charges −2 and −3 this K's Bader charge changes by only 0.01 e, so the carriers that make that difference probably lie mostly on the host's atoms."], "on HSE06": ["Our DFT code then relaxed the perfect cell and seven of the defect's structures in HSE06, on the same lattice. The perfect cell's atoms moved by up to 0.02 Å, which gained 0.02 eV, and the defect's structures were given the same moves beforehand. The valence-band top and the gap of 5.71 eV are HSE06's by our DFT code for the crystal's own cell, whose atoms were relaxed likewise, but on a k-mesh and with its symmetry kept. That hardly changed the gap.", "The study in r²SCAN has these doubts. The closed shell at a charge of −1 came out unstable beside a stable open one, from whose structure it may not have been started. So a lower form or spin of it may have been missed, and its energy and levels aren't settled. A charge more negative than 0 would be unusual for this defect, and isn't counted. Whether a charge more negative than −1 is stable isn't known, since that turns on an energy that this method can't give. The hybrid started only from what was supplied, and from that study's structures, so a level beside a charge of −1 and −2 isn't settled here either.", "At each structure's end our DFT code searched for a lower electronic state, with the net spin free. The atoms were held in that search, so it can miss a state that is lower only once they have moved. For the states that count it found none more than 0.03 eV lower.", "Last, this hybrid relaxed the defect straight from each supplied structure. At −1, −2 and −3 that gave the state that counts, whose gain on relaxing is from there.", "With r²SCAN, VASP also relaxed the states that are stable or nearly so in a larger supercell, of 144 atoms whose images lie 12.7 Å apart, and corrected them likewise. That changed their energies by +0.01 eV at +1, +0.12 eV at 0, +0.15 eV at −1, +0.13 eV at −2 and +0.16 eV at −3. HSE06 wasn't run in that cell, and its energies at those charges are given the same changes. Any other charge takes the change of the nearest one that was repeated.", "As the Fermi level rises through the gap, the defect's charge seems to go from +1 to −2, then −3. (+1/−2) isn't settled, and came out 4.61 eV above the valence-band top and 1.10 eV below the conduction-band bottom. It takes more than one electron at once (negative U), and there the charge 0 lies 0.45 eV higher and −1 lies 0.31 eV higher. (−2/−3) isn't settled, and came out 4.72 eV above the valence-band top and 0.99 eV below the conduction-band bottom.", "Counting from the valence-band top, the study from r²SCAN's energies, in the same gap, has (+1/−2) at 4.58 eV; (−2/−3) at 4.64 eV. Not all of that study's levels are settled.", "At a charge of +1, it has 8 O at 2.32 to 2.42 Å and 4 Zr at 2.77 Å. At a charge of −2, with one unpaired electron and 61% of the atoms' spin on two Zr, it has 8 O at 2.38 to 2.72 Å and 1 Zr at 2.83 Å, and one Zr atom has moved 2.6 Å away from it. At a charge of −3, it has 8 O at 2.38 to 2.68 Å and 1 Zr at 2.83 Å, and one Zr atom has moved 2.6 Å away from it.", "The defect's own relaxation in HSE06 gained 0.02 eV at +1, 0.03 eV at 0, 0.02 eV at −1, 0.02 eV at −2 and 0.02 eV at −3.", "The following capture's numbers are only for information, and aren't settled, since one of its two states isn't counted as stable. At a charge of −2 the defect can capture a hole from the valence-band top, which frees 4.30 eV. The atoms then move, by 1.9 amu^½ Å in mass-weighted distance, and give 0.68 eV to phonons, so the emission peaks at 3.62 eV. Of that relaxation, 0.21 eV is the correction for the cell's size, mostly for the ions' polarisation beyond it. The motion and its forces are only those within the cell. By the forces that set off that motion, the phonons' mean energy is 61 meV, and so the Huang–Rhys factor is 11. That makes the band 0.48 eV wide at half its height in the cold, and 0.53 eV at 300 K. The two states' parabolas cross 4.8 eV up, which is the classical barrier to capture without light. Any error in HSE06's gap passes into these energies. This capture is at the level (−1/−2), 4.30 eV above the valence-band top and 1.41 eV below the conduction-band bottom. That isn't among the levels above, since the state at a charge of −1 misses being stable by 0.31 eV where it comes nearest. In that state, it has 8 O at 2.37 to 2.78 Å and 1 Zr at 2.82 Å, and one Zr atom has moved 2.5 Å away from it.", "At a charge of −2 or −3 the defect has more electrons than its kind usually holds. The extra electrons may be trapped on the host's atoms beside it, and no run shows whether they would be lower if trapped far away. The study stops at a charge of −3, though the defect may have room for more electrons. So a level may be missing where the Fermi level is high.", "HSE06 often makes so wide a gap too narrow, by a few tenths of an eV or, in the widest, by over 2 eV, so levels may lie further from one edge or both than is given, and one just inside the true gap may be missed."], "on DD-RSH-CAM": ["Our DFT code then relaxed the perfect cell and seven of the defect's structures in DD-RSH-CAM, on the same lattice. The perfect cell's atoms moved by up to 0.03 Å, which gained 0.08 eV, and the defect's structures were given the same moves beforehand. The valence-band top and the gap of 6.64 eV are DD-RSH-CAM's by our DFT code for the crystal's own cell, whose atoms were relaxed likewise, but on a k-mesh and with its symmetry kept. That widened the gap by 0.03 eV. DD-RSH-CAM's share of exact exchange falls from 100% at short range to 20% at long range, which is the inverse of the crystal's electronic permittivity, and is half way between at 0.3 Å. Where a band edge is made of d levels whose shell isn't full, DD-RSH-CAM's gap can be far too wide: by 1 to 3 eV in the monoxides from MnO to NiO (Liu et al., 2020, J. Phys.: Condens. Matter 32, 015502). In our tests it is 0.7 eV too wide in TiO₂, whose shell is empty, and in LiCoO₂, whose cobalt has no moment, it is 6.5 eV where HSE06 gives 4.2.", "The study in r²SCAN has these doubts. The closed shell at a charge of −1 came out unstable beside a stable open one, from whose structure it may not have been started. So a lower form or spin of it may have been missed, and its energy and levels aren't settled. A charge more negative than 0 would be unusual for this defect, and isn't counted. Whether a charge more negative than −1 is stable isn't known, since that turns on an energy that this method can't give. The hybrid started only from what was supplied, and from that study's structures, so a level beside a charge of −1 and −2 isn't settled here either.", "At each structure's end our DFT code searched for a lower electronic state, with the net spin free. The atoms were held in that search, so it can miss a state that is lower only once they have moved. For the states that count it found none more than 0.03 eV lower.", "Last, this hybrid relaxed the defect straight from each supplied structure. At −1, −2 and −3 that gave the state that counts, whose gain on relaxing is from there.", "With r²SCAN, VASP also relaxed the states that are stable or nearly so in a larger supercell, of 144 atoms whose images lie 12.7 Å apart, and corrected them likewise. That changed their energies by +0.01 eV at +1, +0.12 eV at 0, +0.15 eV at −1, +0.13 eV at −2 and +0.16 eV at −3. DD-RSH-CAM wasn't run in that cell, and its energies at those charges are given the same changes. Any other charge takes the change of the nearest one that was repeated.", "As the Fermi level rises through the gap, the defect's charge seems to go from +1 to −2, then −3. (+1/−2) isn't settled, and came out 5.24 eV above the valence-band top and 1.39 eV below the conduction-band bottom. It takes more than one electron at once (negative U), and there the charge 0 lies 0.45 eV higher and −1 lies 0.33 eV higher. (−2/−3) isn't settled, and came out 5.39 eV above the valence-band top and 1.25 eV below the conduction-band bottom.", "Counting from the valence-band top, the study from r²SCAN's energies, in HSE06's gap of 5.7 eV, has (+1/−2) at 4.58 eV; (−2/−3) at 4.64 eV. That puts (+1/−2) 1.13 eV and (−2/−3) 1.07 eV below HSE06's conduction-band bottom. Not all of that study's levels are settled.", "At a charge of +1, it has 8 O at 2.32 to 2.43 Å and 4 Zr at 2.78 Å. At a charge of −2, with one unpaired electron and 62% of the atoms' spin on two Zr, it has 8 O at 2.38 to 2.73 Å and 1 Zr at 2.83 Å, and one Zr atom has moved 2.6 Å away from it. At a charge of −3, it has 8 O at 2.38 to 2.69 Å and 1 Zr at 2.84 Å, and one Zr atom has moved 2.6 Å away from it.", "The defect's own relaxation in DD-RSH-CAM gained 0.06 eV at +1, 0.07 eV at 0, 0.06 eV at −1, 0.05 eV at −2 and 0.06 eV at −3.", "The following capture's numbers are only for information, and aren't settled, since one of its two states isn't counted as stable. At a charge of −2 the defect can capture a hole from the valence-band top, which frees 4.91 eV. The atoms then move, by 2.0 amu^½ Å in mass-weighted distance, and give 0.71 eV to phonons, so the emission peaks at 4.20 eV. Of that relaxation, 0.22 eV is the correction for the cell's size, mostly for the ions' polarisation beyond it. The motion and its forces are only those within the cell. By the forces that set off that motion, the phonons' mean energy is 63 meV, and so the Huang–Rhys factor is 11. That makes the band 0.50 eV wide at half its height in the cold, and 0.55 eV at 300 K. The two states' parabolas cross 6.2 eV up, which is the classical barrier to capture without light. Any error in DD-RSH-CAM's gap passes into these energies. This capture is at the level (−1/−2), 4.91 eV above the valence-band top and 1.72 eV below the conduction-band bottom. That isn't among the levels above, since the state at a charge of −1 misses being stable by 0.33 eV where it comes nearest. In that state, it has 8 O at 2.38 to 2.79 Å and 1 Zr at 2.82 Å, and one Zr atom has moved 2.5 Å away from it.", "At a charge of −2 or −3 the defect has more electrons than its kind usually holds. The extra electrons may be trapped on the host's atoms beside it, and no run shows whether they would be lower if trapped far away. The study stops at a charge of −3, though the defect may have room for more electrons. So a level may be missing where the Fermi level is high."]}, "run_times": ["HSE06 single point, with a search for lower states, in our DFT code (60 atoms): 186 s on 8 vCPUs (AMD EPYC).", "HSE06 relaxation, with a search for lower states, in our DFT code (60 atoms): 112 s on 8 vCPUs (AMD EPYC).", "HSE06 band edges of the host in our DFT code (6 atoms): 7 s on 16 vCPUs (AMD EPYC).", "HSE06 relaxation of the host's own cell in our DFT code (6 atoms): 18 s on 8 vCPUs (AMD EPYC).", "HSE06 band edges of the host in our DFT code (6 atoms): 16 s on 8 vCPUs (AMD EPYC).", "HSE06 relaxation, with a search for lower states, in our DFT code, 4 runs (61 atoms): 13 to 32 s each on one H200.", "DD-RSH-CAM single point, with a search for lower states, in our DFT code (60 atoms): 276 s on 8 vCPUs (AMD EPYC).", "DD-RSH-CAM relaxation, with a search for lower states, in our DFT code (60 atoms): 160 s on 8 vCPUs (AMD EPYC).", "DD-RSH-CAM band edges of the host in our DFT code (6 atoms): 8 s on 16 vCPUs (AMD EPYC).", "DD-RSH-CAM relaxation of the host's own cell in our DFT code (6 atoms): 31 s on 8 vCPUs (Intel Xeon).", "DD-RSH-CAM band edges of the host in our DFT code (6 atoms): 13 s on 8 vCPUs (AMD EPYC).", "DD-RSH-CAM relaxation, with a search for lower states, in our DFT code, 4 runs (61 atoms): 27 to 56 s each on one H200.", "HSE06 relaxation, with a search for lower states, in our DFT code, 3 runs (61 atoms): 18 to 28 s each on one H100.", "HSE06 single point, with a search for lower states, in our DFT code (61 atoms): 11 s on one H100.", "DD-RSH-CAM relaxation, with a search for lower states, in our DFT code, 3 runs (61 atoms): 27 to 32 s each on one H100.", "DD-RSH-CAM single point, with a search for lower states, in our DFT code (61 atoms): 14 s on one H100.", "HSE06 single point of a reference in our DFT code (1 atoms): 16 s on 8 vCPUs (AMD EPYC).", "r²SCAN single point, with a search for lower states, in our DFT code, 4 runs (60 to 61 atoms): 34 to 119 s each on 8 vCPUs (AMD EPYC, AMD EPYC 9755, Intel Xeon).", "r²SCAN single point of a reference in our DFT code (1 atoms): 4 s on 8 vCPUs (AMD EPYC).", "G₀W₀ of the host in our DFT code (6 atoms): 6 s on 16 vCPUs (AMD EPYC).", "G₀W₀ of a doped supercell in our DFT code, 2 runs (61 atoms): 33 to 43 s each on 16 vCPUs (AMD EPYC)."]}